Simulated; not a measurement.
{"formula": "Na3In3VCl8", "space_group": "R-3m", "property": "magnetic ground state among collinear orders", "method": {"name": "r²SCAN+U+rVV10 (U = 1 eV on V)", "program": "dft", "known_error": "On oxides and halides with a U in our tests, it told rightly whether a magnet has a net moment or is an antiferromagnet in 158 of 184, missed measured ordered moments by 0.3 μB on average, and gave an order to 10 of 11 that really have none. Its competing phases and elements may have used any of our builds. Put on one zero, their energies agreed within 0.13 meV per atom in nine of ten, but about one magnetic run in fifty ended in another state."}, "notes": ["The moments are spins alone, and a site's is that within a sphere whose radius is about 0.4 of its atom's shortest bond.", "In our tests on five chlorides and bromides, the gap in r²SCAN with a U was up to 1.5 eV too narrow."], "caution": "Some of these results are doubtful; see the notes after them.", "values": {"magnetic_order": "ferromagnetic", "kind_of_order_is_decided_in_this_method": false, "net_moment_μB_per_formula_unit": 3.0, "magnetisation_T": 0.087, "site_moments_μB": {"V": 2.52}, "list_of_orders": [{"order": "spins opposed in 2/3 of the V–V pairs at 7.90 Å and 2/3 at 8.71 Å", "energy_meV_per_magnetic_atom": -0.3}, {"order": "spins opposed in 2/3 of the V–V pairs at 7.90 Å and 1/3 at 8.71 Å", "energy_meV_per_magnetic_atom": -0.2}, {"order": "spins opposed in none of the V–V pairs at 7.90 Å and all at 8.71 Å", "energy_meV_per_magnetic_atom": -0.2}, {"order": "parallel spins", "energy_meV_per_magnetic_atom": 0}]}, "structure": {"cell": {"a": 7.898, "c": 22.255}, "sites": [["Na", "9d", 0.5, 0, 0.5], ["In", "9e", 0.5, 0, 0], ["V", "3b", 0, 0, 0.5], ["Cl", "6c", 0, 0, 0.236], ["Cl", "18h", 0.1522, 0.8478, 0.5646]], "relaxed_in": "r²SCAN+U+rVV10 (U = 1 eV on V)", "starting_structure": "a calculated one from the Alexandria database"}, "ground_state": {"method": "r²SCAN+U+rVV10", "program": "dft", "energy_above_hull_meV_per_atom": 54}, "notes_on_the_results": {"notes": ["By their coarse meshes of k-points, the list's energies can be several meV off.", "The magnetic order is undecided, since the lowest states are too close to rank with confidence. One of them has opposed spins and no net moment, and the values are for another. The spins lie 7.9 Å or more apart and hardly couple, so they would be paramagnetic at all but the lowest temperatures.", "No state is clearly lower than this one, of those found from five collinear starts. The list's distances and energies, per V, are from rougher runs with fewer k-points, on the structure relaxed from parallel spins. With the full k-points, and relaxed only where that promised a gain, the best other state lies 0.3 meV per V lower. That is so slight that parallel spins are shown by convention. In the rougher runs, an opposed order at −0.2 meV per V has a gap in r²SCAN+U+rVV10 that is 0.09 eV wider than parallel spins'. The list leaves out the state without moments, which lies at +3122."]}}